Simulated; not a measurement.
{"formula": "VCoPd", "space_group": "C2/m", "property": "orbital make-up of the electronic states", "method": {"name": "r²SCAN, with Löwdin's projections of the states", "program": "our DFT code", "known_error": "In our tests on 61 crystals, our DFT code and VASP agreed within 0.05 eV on a centre and 1 point on a share nine times in ten, but another choice of orbitals often changes a share by 10 to 60% of itself, and typically moves a centre by 0.1 eV, or by 0.3 for an early metal's d and 0.7 for a metal's p."}, "notes": ["Our DFT code projects the states on free atoms' orbitals, made orthogonal by Löwdin's method, and our own script averages over energy, so counts and shares are approximate.", "A shell's centre is the mean energy of the middle 80% of its filled states, over all its element's atoms, and its marks are the means around their 10% and 90% points. Its count includes its share of the bonds, so a formally empty shell has one too.", "Energies are from the Fermi level, and states are counted down to −12 eV, or −17 for V 3d. A shell may have gaps between its marks, so its centre is a mean and needn't be a level. Weight in a distant band can pull a mark far out, and the centre too.", "Densities of states are of both spins, and are converged to about 5%, except beside narrow peaks and in dips. Those at the Fermi level are averaged over about 0.1 eV, so beside a steep edge they take in its tail.", "The rest of the states lies in shells that aren't named, such as most elements' outer s, or in no orbital, as between the atoms. Most metals' empty p shells aren't projected on, so their neighbours' counts and shares take in part of that weight.", "The remaining notes are on the crystal's structure and ground state.", "r²SCAN puts the magnetic metals Cr, Fe and Co too low in energy beside many of their compounds, so one that has been made can seem unstable, most of all where that element is among its competing phases.", "r²SCAN can give a metal moments that are too large, or that the real one lacks, and can choose the wrong order."], "values": {"filled_shells": {"V 3d": {"electrons_per_atom": 3.9, "centre_eV": -2.26, "lower_mark_eV": -4.9, "upper_mark_eV": -0.4}, "Co 3d": {"electrons_per_atom": 7.7, "centre_eV": -2.75, "lower_mark_eV": -4.6, "upper_mark_eV": -1.1}, "Pd 4d": {"electrons_per_atom": 9.2, "centre_eV": -3.75, "lower_mark_eV": -5.3, "upper_mark_eV": -1.7}}, "states_at_the_fermi_level_per_eV_per_atom": 0.53, "mean_states_per_eV_per_atom_in_ranges_from_the_fermi_level": {"−1.5 to 0 eV": 0.89, "−0.3 to 0 eV": 0.52, "0 to 0.3 eV": 0.8, "0 to 1.5 eV": 1.35}, "shares_at_the_fermi_level_percent": {"V 3d": 51, "Co 3d": 25, "Pd 4d": 11, "the rest": 13}, "states_at_the_fermi_level_per_eV_per_atom_of_its_element": {"V 3d": 0.81, "Co 3d": 0.4, "Pd 4d": 0.18}}, "structure": {"cell": {"a": 8.938, "b": 2.851, "c": 6.475, "beta": 110.31}, "sites": [["V", "4i", 0.0208, 0, 0.2396], ["Co", "4i", 0.3471, 0, 0.9603], ["Pd", "4i", 0.3337, 0, 0.3895]], "relaxed_in": "r²SCAN", "starting_structure": "a calculated one from the Alexandria database"}, "ground_state": {"method": "r²SCAN", "program": "our DFT code", "energy_above_hull_meV_per_atom": 45, "magnetic_order": "antiferromagnetic"}, "notes_on_the_results": {"notes": ["Within 1.5 eV of the Fermi level the density of states, per eV and atom and averaged over about 0.1 eV, is highest (2.17) at +1.25 eV. Within 1.5 eV of the Fermi level it is lowest (0.50) at −0.05 eV."]}, "run_times": {"this_property": ["Our DFT code, r²SCAN single point with density of states (12 atoms, 360 k-points, 2,024-point k-mesh for the density of states, spin-polarised): 2.8 min on 16 vCPUs (Intel Xeon)."]}}